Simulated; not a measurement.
{"formula": "LiMn2F7", "space_group": "C2/c", "property": "effective masses", "method": {"name": "r²SCAN+U without spin–orbit coupling or phonons, as the bare bands' conductivity masses, averaged over each edge's carriers at 300 K", "program": "The DFT code and BoltzTraP2 26.3.1", "known_error": "Our tests don't cover masses that fail their checks, or that are from a gap under 0.1 eV."}, "notes": ["Carrier masses, by BoltzTraP2 on the DFT code's bands in r²SCAN+U without spin–orbit coupling, whose gap is 1.58 eV. They are averaged over the carriers in all of a band edge's valleys at 300 K, with one relaxation time. Below, k is in the reciprocal axes of the conventional cell. The figures in these notes are only a guide, and aren't given as values.", "These masses can depend strongly on the U, and with the same U two codes differed by a quarter in one of our tests. Real carriers in such a crystal may hop as small polarons, which are left out.", "The remaining notes are on the crystal's structure and ground state.", "In our tests on five chlorides and bromides, the gap in r²SCAN with a U was up to 1.5 eV too narrow. We have tested no fluoride, whose gap may be several eV too narrow.", "r²SCAN+U can choose the wrong magnetic order, or give one to a crystal that really has none."], "caution": "Some of these results are doubtful; see the notes after them.", "values": {"electron_mass_mₑ": null, "hole_mass_mₑ": null}, "structure": {"cell": {"a": 16.739, "b": 4.977, "c": 5.487, "beta": 90.58}, "sites": [["Li", "4c", 0.25, 0.25, 0], ["Mn", "8f", 0.1048, 0.2433, 0.7048], ["F", "4e", 0, 0.6128, 0.25], ["F", "8f", 0.0728, 0.0875, 0.4188], ["F", "8f", 0.1402, 0.4135, 0.991], ["F", "8f", 0.2057, 0.0997, 0.6877]], "relaxed_in": "r²SCAN+U (U = 1.7 eV on Mn)", "starting_structure": "a calculated one from the Materials Project"}, "ground_state": {"method": "r²SCAN+U", "program": "dft", "energy_above_hull_meV_per_atom": 13, "magnetic_order": "ferromagnetic", "kind_of_order_is_decided_in_this_method": false}, "notes_on_the_results": {"notes": ["Electrons, whose edge lies at a point near k = (0.29, 0, −0.29): 5.18 mₑ at 24° from [101], 10.9 at 30° from [10−1] and 13.2 along b, with a harmonic mean of 8.31. Their density-of-states mass, that of one band with both spins which would hold as many carriers as all their valleys do, is 9.03 mₑ. At the edge's own wavevector, the next band of its spin lies 0.26 eV higher. Among the states within 0.1 eV of the edge, that vertical distance falls to zero. The other spin's edge lies about 2.16 eV higher.", "Holes, whose edge lies at the zone-boundary point k = (1, 0, 0): 3.33 mₑ at 4° from c, 5.22 along b and 9.06 at 4° from the normal to the bc plane, with a harmonic mean of 4.98. Their density-of-states mass, that of one band with both spins which would hold as many carriers as all their valleys do, is 3.18 mₑ. At the edge's own wavevector, the next band of its spin lies 0.27 eV lower. Among the states within 0.1 eV of the edge, that vertical distance falls to about 0.12 eV. The other spin's edge lies about 2.22 eV lower.", "These masses aren't settled, since they fail our usual checks: the electrons' interpolated slopes are too far from the calculated ones.", "The remaining notes are on the crystal's structure and ground state.", "The magnetic order is undecided, since the lowest states are too close to rank with confidence.", "The gap depends on the order: in r²SCAN+U and on the same k-points, another state, with opposed spins and no net moment, has a gap that is 0.06 eV wider."]}, "run_times": {"this_property": ["r²SCAN+U single point with band energies, 12 runs (20 atoms, 288 k-points, spin-polarised): from 23 s (bands at 1 k-point) to 1.8 min (bands at 293 k-points) on 16 vCPUs, summing to 12 min.", "BoltzTraP2, band interpolation and Boltzmann transport (20 atoms, 5 bands, 559 irreducible k-points): 25 s on 4 vCPUs (Intel Xeon).", "Together these used 3.2 vCPU-hours."]}}